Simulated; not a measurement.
{"fragment": "BH2OH", "formula": "BH3O", "face": "Ru(0001)", "about": "Part of a network of reactions for the thermal atomic layer deposition of Ru on itself. The slab was cut from the crystal at rev-vdW-DF2's lattice (a = 2.711, c = 4.276 Å), and is 6.4 Å thick, with its lowest 50% of atoms held. In rev-vdW-DF2's tests of this slab with Cl, CO and an adatom, a finer k-mesh than the energies' moved an energy of adsorption by up to 0.01 eV (0.5%), a wider cell (where the site was the same) by 0.01 eV (0.6%), and more held layers by 0.07 eV (3.3%), where the percentages are of those energies' mean size.", "method": "Plane-wave PAW DFT. rev-vdW-DF2 made the structures and vibrations, from starts that learned potentials proposed, and r²SCAN+rVV10, optB88-vdW and RPBE are single points on those structures. optB88-vdW is close kin to rev-vdW-DF2, so their agreement shows little, and RPBE has no dispersion, so it binds large fragments too weakly. A star marks what is adsorbed. Each fragment is alone in its cell on a clean face, where a film that grows is crowded and rough. Energies are electronic, with no zero-point energy unless they say so. The slab is Ru64, with its lowest 32 atoms held, in a cell of 1.02 nm² by 22.5 Å, with a dipole correction. Its k-mesh is 2×2 shifted for structures and 3×3 shifted for energies, which are extrapolated from a Gaussian smearing of 0.2 eV. Each energy had a search for lower electronic states. rev-vdW-DF2's also tested for a magnet, and the other methods have spin only where it found one. Free molecules and solids were relaxed in rev-vdW-DF2 too, in cells and meshes of their own, and each method has one cutoff for them and the slab. Atoms count as bonded within 1.22 times the sum of their covalent radii plus 0.1 Å, and hollows of different stacking aren't told apart. Wavenumbers are with the slab held still, so by the reduced mass the stretch of a bond to one of its atoms is too low, by up to about half where that atom is much the lighter.", "search": "The learned potential PET-MAD relaxed 40 starts, which were made by docking it at random sites. It then tried 16 changes to the lowest. Another learned potential relaxed 96 more starts. DFT relaxed 2 of the proposed structures.", "known_errors": ["Against 9 binding energies of H, O and small molecules on Ru, Rh and Ir, derived from measurements, the mean absolute error was 0.33 eV (29% of the mean size) in rev-vdW-DF2, 0.49 (43%) in r²SCAN+rVV10, 0.33 (29%) in optB88-vdW and 0.29 (25%) in RPBE. In rev-vdW-DF2, all of them were too strong. RPBE's error is mostly that of NH₃ and two alkanes, which it binds too weakly or not at all. In rev-vdW-DF2, 7 differences between them of over 0.2 eV (0.61 on average) were 25% off, and 100% had the right sign. So rev-vdW-DF2 missed our pass mark (0.2 eV and 25%, with differences under 50% off and 85% right in sign). Trends between faces are barely tested. No measured case had a halogen, a precursor or a large ligand, or was on Mo or a compound.", "A random 75 early fragments were searched again, about three times as hard and from another seed. In rev-vdW-DF2 that found a state over 0.1 eV lower (3% of a mean formation energy) in 6 of them, by at most 0.8 eV. The larger ones among them had had about 50 to 65 starts on PET-MAD, where later ones have 112."], "first_starts_that_became_something_else_on_PET-MAD": {"BOH* + 2 H*": 2}, "adsorption_energy_eV": {"reaction": "BH2OH(g) → BH2OH*", "rev-vdW-DF2": -2.12, "r²SCAN+rVV10": -2.51, "optB88-vdW": -1.92, "RPBE": -1.35, "range": "1.16 eV, 59% of their mean size (0.59 eV without RPBE)", "signs": "agree"}, "formation_energy_eV": {"reaction": "BH3(g) + H2O(g) → BH2OH* + H2(g)", "rev-vdW-DF2": -3.56, "r²SCAN+rVV10": -3.92, "optB88-vdW": -3.37, "RPBE": -2.65, "range": "1.27 eV, 38% of their mean size (0.55 eV without RPBE)", "signs": "agree"}, "desorption": {"about": "Whole, by detailed balance with an ideal gas, assuming that every collision sticks with no barrier, on 15 sites a nm². It may react sooner. The adsorbate's atoms vibrate harmonically on a rigid slab, with imaginary modes and those under 50 cm⁻¹ raised to that, which understates the entropy of what is loosely bound.", "°C": [200, 300, 400], "rev-vdW-DF2_zero_point_change_on_adsorbing_eV": -0.03, "free_energy_of_adsorption_at_10_Pa_eV": {"rev-vdW-DF2": [-0.89, -0.63, -0.37], "r²SCAN+rVV10": [-1.28, -1.01, -0.75], "optB88-vdW": [-0.69, -0.43, -0.17], "RPBE": [-0.12, 0.14, 0.4]}, "log10_rate_constant_per_s": {"rev-vdW-DF2": [-5.3, -1.4, 1.3], "r²SCAN+rVV10": [-9.4, -4.8, -1.5], "optB88-vdW": [-3.2, 0.4, 2.8], "RPBE": [2.9, 5.4, 7.1], "range": [12.3, 10.2, 8.6], "range_without_RPBE": [6.2, 5.2, 4.3]}}, "in_rev-vdW-DF2": {"bonded": "B to 3 Ru; H to 1 Ru (×2); O to 1 Ru", "bonds_to_the_slab_Å": {"B1–Ru(s)": [2.17, 2.17, 2.29], "H2–Ru(s)": [1.76], "H3–Ru(s)": [1.76], "O4–Ru(s)": [2.38]}, "own_bonds_Å": {"B1–H2": 1.38, "B1–H3": 1.38, "B1–O4": 1.42, "O4–H5": 0.98}, "bader_charge_e": -0.22, "bader_charges_e": {"B1": 1.21, "H2": -0.36, "H3": -0.35, "O4": -1.29, "H5": 0.57}, "work_function_eV": {"clean": 5.3, "with_it": 4.91}, "d_band_centre_of_the_bonded_atoms_when_clean_eV": -1.46, "largest_move_of_a_slab_atom_Å": 0.08, "wavenumbers_cm-1": "127 156 260 378 421 561 606 724 973 1060 1225 1290 1635 1646 3598", "poses_and_their_eV_above_it_on_the_structures_mesh": [["B to 3 Ru; H to 1 Ru (×2); O to 1 Ru", 0.0], ["B to 3 Ru; H to 1 Ru (×2)", 0.13]], "structure_Å": "B1 0.00 0.00 1.55; H2 1.12 -0.76 1.80; H3 -1.15 -0.72 1.80; O4 -0.04 1.17 2.36; H5 0.85 1.47 2.65; Ru(s) -1.40 -0.71 0.06; Ru(s) 1.39 -0.72 0.06; Ru(s) -0.01 1.73 0.04"}, "run_times": ["a search for a fragment's poses with the learned potential PET-MAD (69 atoms): 114 s on 16 vCPUs (Intel Xeon).", "relaxations with a learned potential, and not DFT (69 atoms): 17 s on one shared H100.", "rev-vdW-DF2 relaxation of a slab, 3 runs (64 to 69 atoms): 29 to 166 s each on 16 vCPUs (AMD EPYC, Intel Xeon).", "rev-vdW-DF2 single point on a slab, with a search for lower electronic states, 3 runs (64 to 69 atoms): 16 to 310 s each on 16 vCPUs (AMD EPYC).", "r²SCAN+rVV10 single point on a slab, with a search for lower electronic states, 2 runs (64 to 69 atoms): 130 to 131 s each on 16 vCPUs (AMD EPYC).", "optB88-vdW single point on a slab, with a search for lower electronic states, 2 runs (64 to 69 atoms): 32 to 43 s each on 16 vCPUs (AMD EPYC).", "RPBE single point on a slab, with a search for lower electronic states, 2 runs (64 to 69 atoms): 24 to 35 s each on 16 vCPUs (AMD EPYC).", "rev-vdW-DF2 force constants of an adsorbate by finite differences in the DFT code (69 atoms): 532 s on 16 vCPUs (Intel Xeon)."]}